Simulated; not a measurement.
{"formula": "V3Ir2Pt", "space_group": "P4/mmm", "property": "Bader charges", "method": {"name": "r²SCAN, with Bader's analysis of the density", "program": "our DFT code", "known_error": "In our tests on over 100 crystals, our DFT code's and VASP's mean charges of an element differed by 0.01 e in the median, and by about 0.3 e at most, in perchlorates, where our DFT code's match a calculation with all the electrons."}, "notes": ["A Bader charge is not an oxidation state: in a salt it's usually smaller, and in an alloy it also counts how the atoms share the space.", "Our own script averages the atoms' charges, and gives any maximum of the density on a bond between two like atoms of a non-metal or metalloid to those atoms.", "Electrons between the atoms, as in an electride, count as an atom's unless the density has a maximum there.", "The values leave out spin–orbit coupling."], "caution": "The crystal's structure or ground state is in some doubt; see the notes after the results.", "structure": {"cell": {"a": 2.727, "c": 11.166}, "sites": [["V", "1a", 0, 0, 0], ["V", "2g", 0, 0, 0.3263], ["Ir", "2h", 0.5, 0.5, 0.1637], ["Pt", "1d", 0.5, 0.5, 0.5]], "relaxed_in": "r²SCAN", "starting_structure": "a calculated one from the Alexandria database"}, "values": {"mean_charges_e": {"V": 1.16, "Ir": -1.19, "Pt": -1.1}, "mean_basin_volumes_Å3": {"V": 9.4, "Ir": 18.1, "Pt": 18.7}}, "ground_state": {"method": "r²SCAN", "program": "our DFT code", "energy_above_hull_meV_per_atom": 46, "magnetic_order": "antiferromagnetic"}, "notes_on_the_results": {"notes": ["The remaining notes are on the crystal's structure and ground state.", "DFT often gives a metal weak moments that the real one lacks, so this one's may not be real."]}, "run_times": {"this_property": ["Our DFT code, r²SCAN single point with Bader charges, 2 runs (12 atoms, 675 k-points, spin-polarised): 30 to 32 s each on 16 vCPUs (AMD EPYC)."]}}